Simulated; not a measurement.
{"fragment": "Si2H6", "formula": "Si2H6", "face": "Mo(321)", "about": "Part of a network of reactions for the thermal atomic layer deposition of Mo on itself. The slab was cut from the crystal at rev-vdW-DF2's lattice (a = 3.149 Å), and is 8.2 Å thick, with its lowest 45% of atoms held. It has narrow (110) terraces, between close-packed steps. In rev-vdW-DF2's tests of this slab with Cl, CO and an adatom, a finer k-mesh than the energies' moved an energy of adsorption by up to 0.02 eV (0.9%), a wider cell (where the site was the same) by 0.010 eV (0.5%), and more held layers by 0.007 eV (0.4%), where the percentages are of those energies' mean size.", "method": "Plane-wave PAW DFT. rev-vdW-DF2 made the structures and vibrations, from starts that learned potentials proposed, and r²SCAN+rVV10, optB88-vdW and RPBE are single points on those structures. optB88-vdW is close kin to rev-vdW-DF2, so their agreement shows little, and RPBE has no dispersion, so it binds large fragments too weakly. A star marks what is adsorbed. Each fragment is alone in its cell on a clean face, where a film that grows is crowded and rough. Energies are electronic, with no zero-point energy unless they say so. The slab is Mo66, with its lowest 30 atoms held, in a cell of 1.11 nm² by 25 Å, with a dipole correction. Its k-mesh is 2×2 shifted for structures and 3×3 for energies, which are extrapolated from a Gaussian smearing of 0.2 eV. Each energy had a search for lower electronic states. rev-vdW-DF2's also tested for a magnet, and the other methods have spin only where it found one. Free molecules and solids were relaxed in rev-vdW-DF2 too, in cells and meshes of their own, and each method has one cutoff for them and the slab. Atoms count as bonded within 1.22 times the sum of their covalent radii plus 0.1 Å, and hollows of different stacking aren't told apart. Wavenumbers are with the slab held still, so by the reduced mass the stretch of a bond to one of its atoms is too low, by up to about half where that atom is much the lighter.", "search": "The learned potential PET-MAD relaxed 40 starts, which were made by bringing the free molecule down onto the face, so a form that lies behind a barrier isn't among them. Another learned potential relaxed 96 more starts. DFT relaxed 3 of the proposed structures.", "known_errors": ["Against 9 binding energies of H, O and small molecules on Ru, Rh and Ir, derived from measurements, the mean absolute error was 0.33 eV (29% of the mean size) in rev-vdW-DF2, 0.49 (43%) in r²SCAN+rVV10, 0.33 (29%) in optB88-vdW and 0.29 (25%) in RPBE. In rev-vdW-DF2, all of them were too strong. RPBE's error is mostly that of NH₃ and two alkanes, which it binds too weakly or not at all. In rev-vdW-DF2, 7 differences between them of over 0.2 eV (0.61 on average) were 25% off, and 100% had the right sign. So rev-vdW-DF2 missed our pass mark (0.2 eV and 25%, with differences under 50% off and 85% right in sign). Trends between faces are barely tested. No measured case had a halogen, a precursor or a large ligand, or was on Mo or a compound.", "A random 75 early fragments were searched again, about three times as hard and from another seed. In rev-vdW-DF2 that found a state over 0.1 eV lower (3% of a mean formation energy) in 6 of them, by at most 0.8 eV. The larger ones among them had had about 50 to 65 starts on PET-MAD, where later ones have 112."], "first_starts_that_became_something_else_on_PET-MAD": {"SiHSiH* + 4 H*": 12, "SiH2* + SiH* + 3 H*": 5, "SiH2SiH* + 3 H*": 5, "SiH3SiH* + 2 H*": 5, "others": 13}, "adsorption_energy_eV": {"reaction": "Si2H6(g) → Si2H6*", "rev-vdW-DF2": -2.76, "r²SCAN+rVV10": -3.17, "optB88-vdW": -2.53, "RPBE": -1.87, "range": "1.30 eV, 50% of their mean size (0.64 eV without RPBE)", "signs": "agree"}, "formation_energy_eV": {"reaction": "2 SiH4(g) → Si2H6* + H2(g)", "rev-vdW-DF2": -2.65, "r²SCAN+rVV10": -3.05, "optB88-vdW": -2.4, "RPBE": -1.75, "range": "1.30 eV, 53% of their mean size (0.65 eV without RPBE)", "signs": "agree"}, "desorption": {"about": "Whole, by detailed balance with an ideal gas, assuming that every collision sticks with no barrier, on 15 sites a nm². It may react sooner. The adsorbate's atoms vibrate harmonically on a rigid slab, with imaginary modes and those under 50 cm⁻¹ raised to that, which understates the entropy of what is loosely bound.", "°C": [200, 300, 400], "rev-vdW-DF2_zero_point_change_on_adsorbing_eV": -0.08, "free_energy_of_adsorption_at_10_Pa_eV": {"rev-vdW-DF2": [-1.59, -1.34, -1.08], "r²SCAN+rVV10": [-2.0, -1.75, -1.5], "optB88-vdW": [-1.36, -1.1, -0.85], "RPBE": [-0.7, -0.44, -0.19]}, "log10_rate_constant_per_s": {"rev-vdW-DF2": [-12.9, -7.8, -4.2], "r²SCAN+rVV10": [-17.3, -11.4, -7.3], "optB88-vdW": [-10.5, -5.7, -2.4], "RPBE": [-3.5, 0.1, 2.5], "range": [13.8, 11.5, 9.8], "range_without_RPBE": [6.8, 5.7, 4.9]}}, "in_rev-vdW-DF2": {"bonded": "Si to 3 Mo; H to 1 Mo (×2); Si to 1 Mo; H to 2 Mo", "bonds_to_the_slab_Å": {"Si1–Mo(s)": [2.49, 2.55, 2.73], "H2–Mo(s)": [1.82], "H4–Mo(s)": [1.86], "Si5–Mo(s)": [2.51], "H6–Mo(s)": [1.93, 2.12]}, "own_bonds_Å": {"Si1–H2": 1.77, "Si1–H3": 1.5, "Si1–H4": 1.73, "Si1–Si5": 2.54, "Si5–H6": 1.72, "Si5–H7": 1.5, "Si5–H8": 1.5}, "bader_charge_e": -0.74, "bader_charges_e": {"Si1": 1.16, "H2": -0.47, "H3": -0.61, "H4": -0.53, "Si5": 1.56, "H6": -0.56, "H7": -0.63, "H8": -0.64}, "work_function_eV": {"clean": 4.45, "with_it": 4.34}, "d_band_centre_of_the_bonded_atoms_when_clean_eV": -0.16, "largest_move_of_a_slab_atom_Å": 0.16, "wavenumbers_cm-1": "45 87 189 195 276 302 360 383 415 429 454 570 631 708 896 907 973 1053 1233 1455 1550 2084 2115 2125", "structure_Å": "Si1 0.00 0.00 1.56; H2 -1.64 -0.35 0.98; H3 -0.25 -0.68 2.87; H4 1.70 0.06 1.85; Si5 -0.79 2.22 2.50; H6 -0.57 3.57 1.47; H7 0.02 2.69 3.67; H8 -2.22 2.17 2.93; Mo(s) -1.01 -0.17 -0.71; Mo(s) -0.03 2.32 0.11; Mo(s) 2.03 0.35 0.05; Mo(s) -2.02 4.15 0.04"}, "doubts": ["Some of these results are doubtful; see the notes after them."], "notes_on_the_results": {"doubts": ["In DFT 2 of its 3 starts didn't stay whole, and the lowest of those became 2 SiH* + 4 H*, so this minimum may be a high and short-lived one, whose energy is no guide to how strongly the face binds it."]}, "run_times": ["a search for a fragment's poses with the learned potential PET-MAD (74 atoms): 221 s on 16 vCPUs (AMD EPYC).", "relaxations with a learned potential, and not DFT (74 atoms): 15 s on one shared H100.", "rev-vdW-DF2 relaxation of a slab, 4 runs (66 to 74 atoms): 29 to 630 s each on 16 vCPUs (AMD EPYC, Intel Xeon).", "rev-vdW-DF2 single point on a slab, with a search for lower electronic states, 3 runs (66 to 74 atoms): 16 to 306 s each on 16 vCPUs (AMD EPYC).", "r²SCAN+rVV10 single point on a slab, with a search for lower electronic states, 2 runs (66 to 74 atoms): 117 to 141 s each on 16 vCPUs (AMD EPYC).", "optB88-vdW single point on a slab, with a search for lower electronic states, 2 runs (66 to 74 atoms): 36 to 41 s each on 16 vCPUs (AMD EPYC).", "RPBE single point on a slab, with a search for lower electronic states, 2 runs (66 to 74 atoms): 34 to 91 s each on 16 vCPUs (AMD EPYC, Intel Xeon).", "rev-vdW-DF2 force constants of an adsorbate by finite differences in the DFT code, 2 runs (74 atoms): 227 to 854 s each on 16 vCPUs (AMD EPYC, Intel Xeon)."]}